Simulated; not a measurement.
{"formula": "SrLaNi2Sn4", "space_group": "Amm2", "property": "relaxed structure and formation energy", "method": {"name": "r²SCAN", "program": "dft", "known_error": "On alloys and other crystals with few anions or none in our tests, it missed measured formation enthalpies by 0.05 eV per atom and volumes by 1.5% on average. Its competing phases and elements may have used any of our builds. Put on one zero, their energies agreed within 0.13 meV per atom in nine of ten, but about one magnetic run in fifty ended in another state."}, "notes": ["A learned potential took the relaxation's first steps, and DFT finished it. No distortion of lower symmetry was looked for, except any that an order of spins or orbitals brings, so the crystal may be unstable against one.", "The values with spin–orbit coupling rest on a further run, with no atom moved. All the others leave it out.", "The hull is built from a list of measured and predicted phases of these elements, in the same method. Most of those were relaxed by a learned potential and then loosely by DFT, which in a few left the potential's cell as it was.", "In our tests the cohesive energies of 22 transition metals missed by 0.4 eV per atom on average, and a compound carries its elements' errors in proportion.", "The states at the Fermi level are averaged over about 0.1 eV.", "A label such as Ni1 counts that element's sites, in the structure's order.", "Our list of phases has no other structure of this formula, so none was compared.", "r²SCAN puts grey tin, the reference for Sn, about 0.1 eV per atom too far below white tin, the metal (against the real difference in Mehl et al., arXiv:2010.07168). So a metal's formation energy can be about 0.1 eV too high for each Sn atom, as our fit to measured intermetallics also finds, with a wide scatter. That changes its energy above the hull only where elemental Sn is a competing phase."], "structure": {"cell": {"a": 4.537, "b": 4.553, "c": 18.528}, "sites": [["Sr", "2a", 0, 0, 0], ["La", "2b", 0.5, 0, 0.2209], ["Ni", "2a", 0, 0, 0.7889], ["Ni", "2b", 0.5, 0, 0.4253], ["Sn", "2a", 0, 0, 0.3589], ["Sn", "2a", 0, 0, 0.6553], ["Sn", "2b", 0.5, 0, 0.5616], ["Sn", "2b", 0.5, 0, 0.8578]], "relaxed_in": "r²SCAN", "before_relaxation": {"source": "a calculated one from the Open Quantum Materials Database", "space_group": "Amm2", "cell": {"a": 4.575, "b": 4.544, "c": 18.583}, "sites": [["Sr", "2a", 0, 0, 0], ["La", "2b", 0.5, 0, 0.2197], ["Ni", "2a", 0, 0, 0.7887], ["Ni", "2b", 0.5, 0, 0.4254], ["Sn", "2a", 0, 0, 0.3584], ["Sn", "2a", 0, 0, 0.6553], ["Sn", "2b", 0.5, 0, 0.5617], ["Sn", "2b", 0.5, 0, 0.8566]]}}, "values": {"formation_energy_eV_per_atom": -0.609, "energy_above_hull_meV_per_atom": 0, "cohesive_energy_eV_per_atom": 4.12, "band_gap_eV": 0.0, "states_at_fermi_level_per_eV_per_atom": 0.44, "unenhanced_sommerfeld_coefficient_mJ_per_K2_per_mol_of_atoms": 1.03, "density_g_per_cm3": 7.1, "volume_Å3_per_atom": 23.92, "magnetic_order": "none", "formation_energy_with_spin_orbit_eV_per_atom": -0.61, "band_gap_with_spin_orbit_eV": 0.0, "states_at_fermi_level_with_spin_orbit_per_eV_per_atom": 0.44, "dimensions_of_bonding": 3, "is_polar": true, "nearest_neighbours_Å": {"Ni–Sn": 2.47, "La–Sn": 3.41, "Sr–Sn": 3.41}, "neighbours": {"Sr": "10 Sn at 3.41 to 3.67 Å and 4 Ni at 3.50 Å", "La": "10 Sn at 3.41 to 3.73 Å and 4 Ni at 3.45 Å", "Ni1": "5 Sn (1 at 2.47, 2 at 2.60 and 2 at 2.62 Å) and 4 La at 3.45 Å", "Ni2": "5 Sn (1 at 2.53, 2 at 2.58 and 2 at 2.60 Å) and 4 Sr at 3.50 Å", "Sn1 and Sn4": "4 Ni at 2.58 to 2.62 Å, 4 Sn at 3.21 Å, 2 La at 3.41 to 3.42 Å and 2 Sr at 3.47 to 3.48 Å", "Sn2": "1 Ni at 2.47 Å, 2 Sn at 2.86 Å, 4 La at 3.44 Å and 2 Sr at 3.67 Å", "Sn3": "1 Ni at 2.53 Å, 2 Sn at 2.86 Å, 4 Sr at 3.41 Å and 2 La at 3.73 Å"}, "lowest_mixture_of_other_formulas": [{"formula": "LaNiSn2", "space_group": "Cmcm", "share_of_atoms": 0.5, "formation_energy_eV_per_atom": -0.698, "structure_is_from": "the Materials Project"}, {"formula": "SrNiSn2", "space_group": "Cmcm", "share_of_atoms": 0.5, "formation_energy_eV_per_atom": -0.519, "structure_is_from": "the Materials Project"}], "energy_above_that_mixture_meV_per_atom": -1}, "notes_on_the_results": {"notes": ["The formation energy is relative to fcc Sr (ferromagnetic in r²SCAN, unlike the real metal; the moments lower that metal by about 8 meV per Sr atom), double hcp La, ferromagnetic fcc Ni and grey Sn.", "The relaxed crystal is itself among the listed phases, one from OQMD.", "No lower state came from starting with parallel or opposed spins."]}, "run_times": {"relaxation_and_ground_state": ["The learned potential PET-OMat, first guess at the structure, which DFT may not use (8 atoms): 9 s on 4 vCPUs (Intel Xeon).", "r²SCAN single point, 9 runs (8 atoms): from 12 s (160 k-points, light settings) to 35 s (448 k-points) on 4 vCPUs (AMD EPYC), summing to 3.5 min.", "r²SCAN single point, 4 runs (16 atoms, spin-polarised, light settings): from 14 s (80 k-points) to 22 s (98 k-points) on 16 vCPUs (AMD EPYC), summing to 75 s.", "r²SCAN relaxation (8 atoms, 216 k-points, 5 steps): 15 s on 16 vCPUs (AMD EPYC).", "r²SCAN single point with band energies (8 atoms, 280 k-points, bands at 220 k-points): 22 s on 16 vCPUs (AMD EPYC).", "r²SCAN single point with density of states (8 atoms, 100 k-points, 800-point k-mesh for the density of states): 38 s on 4 vCPUs (AMD EPYC).", "r²SCAN+SOC single point with density of states (8 atoms, 100 k-points, 800-point k-mesh for the density of states): 44 s on 16 vCPUs (AMD EPYC).", "Together these used 59 vCPU-minutes."]}}